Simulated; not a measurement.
{"series": "Metals' own adatoms on metals' close-packed faces", "what_changes": "the metal", "about": "These values are gathered from the members' own records, and the series may have further members that aren't given here. A pair of members is compared in the methods that have both. The methods disagree on it if two put it in opposite orders, each by more than any stated margin, and it's otherwise too close to tell if one is within that margin. Signs are counted likewise. A percentage is null where the mean size is within the margin. Agreement between methods doesn't show that they're right.", "quantities": [{"quantity": "barrier for hopping, in the easiest direction, in eV", "methods_and_checks": ["Plane-wave PAW in the DFT code. Sites and paths were searched on a learned potential that was corrected to each member's first method, and were converged in every semilocal one, while any hybrid's values are single points. A barrier for hopping is the highest saddle on the lowest route that was found from the adatom's lowest site to a copy of it, less that site's energy. On flat faces, mostly of metals, r²SCAN+rVV10's barriers have a median error of 26% against 87 measurements, which misses our mark of 20%."], "members": [{"member": "Mg(0001)", "r²SCAN+rVV10": 0.021, "PBEsol": 0.015, "RPBE": 0.016}, {"member": "Al(111)", "r²SCAN+rVV10": 0.049, "PBEsol": 0.038, "RPBE": 0.038}, {"member": "Ti(0001)", "note": "Its own record lists a doubt.", "PBEsol": 0.104, "r²SCAN+rVV10": 0.262, "RPBE": 0.081}, {"member": "Co(0001)", "RPBE": 0.129, "r²SCAN+rVV10": 0.067}, {"member": "fcc Co(111)", "RPBE": 0.128, "r²SCAN+rVV10": 0.046}, {"member": "Ni(111)", "RPBE": 0.096, "r²SCAN+rVV10": 0.096}, {"member": "Cu(111)", "r²SCAN+rVV10": 0.058, "PBEsol": 0.059, "RPBE": 0.052}, {"member": "Zn(0001)", "r²SCAN+rVV10": 0.009, "PBEsol": 0.013, "RPBE": 0.018}, {"member": "Zr(0001)", "note": "Its own record lists a doubt.", "PBEsol": 0.066, "r²SCAN+rVV10": 0.078, "RPBE": 0.028}, {"member": "Ru(0001)", "note": "Its own record lists a doubt.", "r²SCAN+rVV10": 0.437, "PBEsol": 0.582, "RPBE": 0.524}, {"member": "Rh(111)", "note": "Its own record lists a doubt.", "PBEsol": 0.144, "r²SCAN+rVV10": 0.134, "RPBE": 0.126}, {"member": "Pd(111)", "note": "Its own record lists a doubt.", "PBEsol": 0.139, "r²SCAN+rVV10": 0.127, "RPBE": 0.105}, {"member": "Ag(111)", "r²SCAN+rVV10": 0.061, "PBEsol": 0.068, "RPBE": 0.053}, {"member": "Hf(0001)", "note": "Its own record lists a doubt.", "PBEsol": 0.056, "r²SCAN+rVV10": 0.082, "RPBE": 0.068}, {"member": "Re(0001)", "r²SCAN+rVV10": 0.48, "PBEsol": 0.503, "RPBE": 0.49}, {"member": "Os(0001)", "r²SCAN+rVV10": 0.758, "PBEsol": 0.801, "RPBE": 0.761}, {"member": "Ir(111)", "r²SCAN+rVV10": 0.352, "PBEsol": 0.399, "RPBE": 0.367}, {"member": "Pt(111)", "note": "Its own record lists a doubt.", "r²SCAN+rVV10": 0.375, "PBEsol": 0.335, "RPBE": 0.316}, {"member": "Au(111)", "r²SCAN+rVV10": 0.131, "PBEsol": 0.142, "RPBE": 0.117}], "agreement": {"margin": 0.02, "RPBE against r²SCAN+rVV10": {"on_each_member's_sign": {"agree": 17, "disagree": 0, "too_close_to_tell": 2}, "on_each_pair's_order": {"agree": 124, "disagree": 13, "too_close_to_tell": 34}, "mean_difference": -0.00579, "mean_absolute_difference_as_percent_of_the_mean_size": 17.8, "mean_absolute_difference_in_changes_between_members_as_percent_of_their_mean_size": 27.2}, "PBEsol against r²SCAN+rVV10": {"on_each_member's_sign": {"agree": 14, "disagree": 0, "too_close_to_tell": 2}, "on_each_pair's_order": {"agree": 102, "disagree": 5, "too_close_to_tell": 13}, "mean_difference": 0.00313, "mean_absolute_difference_as_percent_of_the_mean_size": 16.3, "mean_absolute_difference_in_changes_between_members_as_percent_of_their_mean_size": 25.6}}}, {"quantity": "adsorption energy, in eV", "methods_and_checks": ["Plane-wave PAW in the DFT code. Sites and paths were searched on a learned potential that was corrected to each member's first method, and were converged in every semilocal one, while any hybrid's values are single points. An adsorption energy is from the clean slab and the free atom, and is negative where the atom binds. Against 26 measured adsorption energies of metal atoms, nearly all on metals, r²SCAN+rVV10's median error is 26% (0.53 eV; always guessing the measured median gives 15%), and it binds too strongly in 21. That misses our mark of 10%."], "members": [{"member": "Mg(0001)", "r²SCAN+rVV10": -0.839, "PBEsol": -0.819, "RPBE": -0.511}, {"member": "Al(111)", "r²SCAN+rVV10": -2.866, "PBEsol": -2.974, "RPBE": -2.454}, {"member": "Ti(0001)", "note": "Its own record lists a doubt.", "PBEsol": -5.085, "r²SCAN+rVV10": -4.198, "RPBE": -4.108}, {"member": "Co(0001)", "RPBE": -3.358, "r²SCAN+rVV10": -3.978}, {"member": "fcc Co(111)", "RPBE": -3.457, "r²SCAN+rVV10": -4.119}, {"member": "Ni(111)", "RPBE": -3.113, "r²SCAN+rVV10": -3.606}, {"member": "Cu(111)", "r²SCAN+rVV10": -3.188, "PBEsol": -3.116, "RPBE": -2.338}, {"member": "Zn(0001)", "r²SCAN+rVV10": -0.494, "PBEsol": -0.457, "RPBE": -0.094}, {"member": "Zr(0001)", "note": "Its own record lists a doubt.", "PBEsol": -5.604, "r²SCAN+rVV10": -4.807, "RPBE": -4.522}, {"member": "Ru(0001)", "note": "Its own record lists a doubt.", "r²SCAN+rVV10": -5.267, "PBEsol": -6.246, "RPBE": -4.788}, {"member": "Rh(111)", "note": "Its own record lists a doubt.", "PBEsol": -4.954, "r²SCAN+rVV10": -4.167, "RPBE": -3.642}, {"member": "Pd(111)", "note": "Its own record lists a doubt.", "PBEsol": -3.278, "r²SCAN+rVV10": -3.33, "RPBE": -2.254}, {"member": "Ag(111)", "r²SCAN+rVV10": -2.398, "PBEsol": -2.339, "RPBE": -1.54}, {"member": "Hf(0001)", "note": "Its own record lists a doubt.", "PBEsol": -5.564, "r²SCAN+rVV10": -5.187, "RPBE": -4.487}, {"member": "Re(0001)", "r²SCAN+rVV10": -6.212, "PBEsol": -6.943, "RPBE": -5.502}, {"member": "Os(0001)", "r²SCAN+rVV10": -6.763, "PBEsol": -7.595, "RPBE": -6.115}, {"member": "Ir(111)", "r²SCAN+rVV10": -5.42, "PBEsol": -6.134, "RPBE": -4.722}, {"member": "Pt(111)", "note": "Its own record lists a doubt.", "r²SCAN+rVV10": -4.844, "PBEsol": -4.994, "RPBE": -3.876}, {"member": "Au(111)", "r²SCAN+rVV10": -2.966, "PBEsol": -2.894, "RPBE": -1.977}], "agreement": {"margin": 0.02, "all methods": {"on_each_member's_sign": {"agree": 19, "disagree": 0}, "on_each_pair's_order": {"agree": 163, "disagree": 8}}, "RPBE against r²SCAN+rVV10": {"on_each_member's_sign": {"agree": 19, "disagree": 0}, "on_each_pair's_order": {"agree": 163, "disagree": 8}, "mean_difference": 0.621, "mean_absolute_difference_as_percent_of_the_mean_size": 15.8, "mean_absolute_difference_in_changes_between_members_as_percent_of_their_mean_size": 16.3}, "PBEsol against r²SCAN+rVV10": {"on_each_member's_sign": {"agree": 16, "disagree": 0}, "on_each_pair's_order": {"agree": 115, "disagree": 5}, "mean_difference": -0.378, "mean_absolute_difference_as_percent_of_the_mean_size": 10.6, "mean_absolute_difference_in_changes_between_members_as_percent_of_their_mean_size": 23.2}}}]}